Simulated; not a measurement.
{"formula": "KCaCo2Cl8", "space_group": "P-1", "property": "relaxed structure and formation energy", "method": {"name": "r²SCAN+U+rVV10 (U = 2.3 eV on Co)", "program": "dft", "known_error": "On oxides and halides with a U in our tests, it missed measured formation enthalpies by 0.03 eV per atom and volumes by 2% on average. Its competing phases and elements may have used any of our builds. Put on one zero, their energies agreed within 0.13 meV per atom in nine of ten, but about one magnetic run in fifty ended in another state."}, "notes": ["A learned potential took the relaxation's first steps, and DFT finished it. No distortion of lower symmetry was looked for, except any that an order of spins or orbitals brings, so the crystal may be unstable against one.", "The hull is built from a list of measured and predicted phases of these elements, in the same method. Most of those were relaxed by a learned potential and then loosely by DFT, which in a few left the potential's cell as it was.", "The energies of the metals with a U, and of O₂, F₂ and Cl₂, each have a shift that is fitted to measured formation enthalpies.", "A label such as Cl1 counts that element's sites, in the structure's order.", "The formation energy is relative to bcc K, fcc Ca, Co's fitted energy and Cl₂'s fitted energy.", "Our list of phases has no other structure of this formula, so none was compared.", "In our tests on five chlorides and bromides, the gap in r²SCAN with a U was up to 1.5 eV too narrow.", "r²SCAN+U+rVV10 can choose the wrong magnetic order, or give one to a crystal that really has none.", "With a U, an order of the d orbitals can distort a crystal far more than it really does."], "caution": "Some of these results are doubtful; see the notes after them.", "structure": {"cell": {"a": 6.276, "b": 6.411, "c": 9.452, "alpha": 92.19, "beta": 106.15, "gamma": 119.2}, "sites": [["K", "1a", 0, 0, 0], ["Ca", "1g", 0, 0.5, 0.5], ["Co", "2i", 0.4917, 0.2446, 0.7557], ["Cl", "2i", 0.1039, 0.2117, 0.6808], ["Cl", "2i", 0.2221, 0.4241, 0.3074], ["Cl", "2i", 0.3691, 0.7094, 0.9975], ["Cl", "2i", 0.4622, 0.899, 0.6672]], "relaxed_in": "r²SCAN+U+rVV10 (U = 2.3 eV on Co)", "before_relaxation": {"source": "a calculated one from the Alexandria database", "space_group": "R-3", "cell": {"a": 6.487, "c": 28.245}, "sites": [["K", "3a", 0, 0, 0], ["Ca", "3b", 0, 0, 0.5], ["Co", "6c", 0, 0, 0.2498], ["Cl", "6c", 0, 0, 0.3269], ["Cl", "18f", 0.0016, 0.3452, 0.4414]]}}, "values": {"formation_energy_eV_per_atom": -1.509, "energy_above_hull_meV_per_atom": 98, "band_gap_eV": 0.14, "gap_is_direct": false, "least_direct_gap_eV": 0.18, "density_g_per_cm3": 2.56, "volume_Å3_per_atom": 26.0, "magnetic_order": "ferromagnetic", "kind_of_order_is_decided_in_this_method": false, "net_moment_μB_per_formula_unit": 7.0, "dimensions_of_bonding": 3, "is_polar": false, "nearest_neighbours_Å": {"Co–Cl": 2.2, "Ca–Cl": 2.71, "K–Cl": 3.35}, "neighbours": {"K": "12 Cl at 3.35 to 3.98 Å [KCl₁₂ cuboctahedron]", "Ca": "6 Cl (2 at 2.71, 2 at 2.74 and 2 at 2.75 Å) [CaCl₆ octahedron]", "Co": "4 Cl (1 at 2.20, 2 at 2.24 and 1 at 2.25 Å) [CoCl₄ tetrahedron, angles 105 to 113°]", "Cl1, Cl2 and Cl4": "1 Co at 2.24 to 2.25 Å, 1 Ca at 2.71 to 2.75 Å and 1 K at 3.35 to 3.68 Å", "Cl3": "1 Co at 2.20 Å and 3 K (1 at 3.45, 1 at 3.62 and 1 at 3.98 Å)"}, "lowest_mixture_of_other_formulas": [{"formula": "CoCl2", "space_group": "R-3m", "share_of_atoms": 0.5, "formation_energy_eV_per_atom": -1.06, "structure_is_from": "the Materials Project"}, {"formula": "KCa2Cl5", "space_group": "P2_1/c", "share_of_atoms": 0.333, "formation_energy_eV_per_atom": -2.632, "structure_is_by_analogy": true}, {"formula": "KCl3", "space_group": "Pnma", "share_of_atoms": 0.167, "formation_energy_eV_per_atom": -1.197, "structure_is_from": "our own calculations"}], "energy_above_that_mixture_meV_per_atom": 98}, "notes_on_the_results": {"notes": ["Another state ties with parallel spins, which are shown by convention.", "The lowest orders that were compared lie within 1 meV per magnetic atom of each other, so in this method the crystal would order only below about 10 K, if at all, unless other pairs of spins couple more strongly.", "The crystal's relaxation began in space group R-3 with 12 atoms in the primitive cell, and didn't keep that symmetry.", "Through its 6 Cl, Ca shares corners with 6 Co. Through its 4 Cl, Co shares corners with 3 Ca. That count leaves out K.", "The magnetic order is undecided, since the lowest states are too close to rank with confidence.", "Occupations of the d shells' natural orbitals, out of 1 for each spin, with U = 2.3 eV on Co: Co, majority 1.00 × 5 and minority 0.99, 0.80, 0.17, 0.15, 0.13.", "The electrons with a U may settle in several states, and this is the lowest that a search found in this cell. The orbitals with a U have less symmetry than the starting structure, and the atoms were free to follow.", "The band gap is indirect, from the zone-boundary point k = (−0.5, 0.5, 0.5) to the zone-boundary point k = (0.5, 0, −0.5). Both edges of the gap belong to the minority spin. The least direct gap within one spin lies at the zone-boundary point k = (0, 0, 0.5). Here k is in the reciprocal axes of the conventional cell."]}, "run_times": {"relaxation_and_ground_state": ["The learned potential PET-OMat, first guess at the structure, which DFT may not use (12 atoms): 7 s on 4 vCPUs (Intel Xeon).", "r²SCAN+U+rVV10 single point (12 atoms, 32 k-points, spin-polarised): 74 s on 4 vCPUs (Intel Xeon).", "r²SCAN+U+rVV10 search for the lowest filling of the orbitals, 3 runs (12 atoms, spin-polarised, light settings): from 84 s to 5.8 min (both of those: 12 k-points) on 4 vCPUs (Intel Xeon), summing to 12 min.", "r²SCAN+U+rVV10 single point, 6 runs (12 atoms): from 26 s (18 k-points, spin-polarised, light settings) to 73 s (32 k-points, spin-polarised) on 4 vCPUs (Intel Xeon), summing to 4.1 min.", "r²SCAN+U+rVV10 single point, 33 runs (spin-polarised): from 8 s (12 atoms, 48 k-points, light settings) to 44 s (24 atoms, 72 k-points) on 16 vCPUs (Intel Xeon), summing to 12 min.", "r²SCAN+U+rVV10 relaxation, 3 runs (12 atoms, spin-polarised): from 18 s (75 k-points, 2 steps) to 2.2 min (196 k-points, 10 steps) on 16 vCPUs (Intel Xeon), summing to 3.7 min.", "r²SCAN+U+rVV10 single point with band energies, 2 runs (12 atoms, 144 k-points, spin-polarised): 33 s (bands at 75 k-points) and 35 s (bands at 245 k-points) on 16 vCPUs (Intel Xeon).", "Together these used 5.6 vCPU-hours."]}}